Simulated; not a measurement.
{"formula": "K2BaIrO5", "space_group": "Immm", "property": "refractive index and optical absorption", "method": {"name": "r²SCAN by independent particles, moved to HSE06's gap, without excitons, local fields, phonons or spin–orbit coupling", "program": "dft", "known_error": "We have no test on magnets, and in our tests on 54 other crystals with direct gaps over 1.2 eV, it missed the refractive index measured below the gap by 3% on average."}, "notes": ["Spin–orbit coupling, which is left out, may change the gap and this spectrum.", "The onsets share the error of HSE06's gap. In our one test on a magnet of a 4d or 5d metal HSE06's gap was about 2 eV wider than the measured one, and in 44 magnetic insulators of 3d metals it missed by 0.7 eV on average.", "The remaining notes are on the crystal's structure and ground state.", "With spin–orbit coupling a gap in r²SCAN is usually too narrow, so it needn't be nearer the real one than the gap without.", "The magnetic orders were compared without spin–orbit coupling, which is strong on Ir, and can change which is lowest.", "r²SCAN can choose the wrong magnetic order, or give one to a crystal that really has none."], "caution": "Some of these results are doubtful; see the notes after them.", "structure": {"cell": {"a": 3.855, "b": 5.936, "c": 12.557}, "sites": [["K", "4i", 0, 0, 0.2807], ["Ba", "2b", 0, 0.5, 0.5], ["Ir", "2d", 0.5, 0, 0.5], ["O", "2c", 0.5, 0.5, 0], ["O", "8l", 0, 0.2673, 0.1076]], "relaxed_in": "r²SCAN", "starting_structure": "a calculated one from the Alexandria database"}, "values": {"refractive_index_at_long_wavelengths": 2.3, "electronic_permittivity": 5.29, "refractive_index_at_589_nm": 2.84, "refractive_index_at_589_nm_by_polarisation": {"along a": 3.3, "along b": 2.76, "along c": 2.37}, "birefringence_at_long_wavelengths": 0.252, "birefringence_at_589_nm": 0.929, "abbe_number": null, "onset_of_direct_absorption_at_1_per_μm_eV": 2.1, "onset_above_band_gap_eV": 0.17, "onset_of_direct_absorption_at_10_per_μm_eV": 2.41, "direct_absorption_at_589_nm_per_μm": 1.1, "efficiency_of_an_ideal_solar_cell_0.5_μm_thick_by_direct_absorption_percent": 15.6}, "ground_state": {"method": "r²SCAN", "program": "dft", "energy_above_hull_meV_per_atom": 0, "magnetic_order": "antiferromagnetic"}, "notes_on_the_results": {"notes": ["Every transition is moved up by 1.25 eV, which makes the least direct gap 2.02 eV, as in HSE06. The band gap in HSE06 is 1.93 eV, and without phonons nothing is absorbed between the two.", "The transition across r²SCAN's least direct gap is forbidden or nearly so: its Kane energy 2|p|²/m is under 0.01 eV. The first transition at that point whose mean Kane energy is 1 eV or more lies 1.87 eV higher.", "The polarisations' onsets lie close together: their spread, from where one reaches 1 per μm to where all do, is 0.04 eV.", "Up to 9 eV, the mean ε₂, smoothed by 0.1 eV, has peaks of 9.0 at 2.5 eV, 9.6 at 3.7 eV, 6.2 at 7.6 eV and 4.2 at 8.6 eV.", "Light of 589 nm lies above the direct gap, so the index there is the real part of a complex one, which we haven't tested and which can change fast with the wavelength. The mean index doesn't rise from 656 nm to 486, where it is 2.61 and 1.41, so it has no Abbe number.", "Sunlight (AM1.5G) offers 16.3 mA/cm² above the band gap of 1.93 eV, of which a film 500 nm thick on a mirror, with no reflection at its front, absorbs 10.5 by direct transitions. With only the radiative loss of a perfect absorber with that gap, a film's efficiency would be 15.6%. That is as uncertain as the absorption near the edge.", "The shift exceeds the gap that it corrects, so the strength of the absorption near the edge is uncertain. Where that absorption is strong, the index is uncertain too, even at long wavelengths. In a magnet one shift for all transitions is crude, and those within an ion's own shell, which colour many such crystals, are missing. If p, d or f levels of Ir form a band edge, spin–orbit coupling mixes them, which can brighten a weak or forbidden transition, though not one that parity forbids.", "The remaining notes are on the crystal's structure and ground state.", "Without a U, the gap in r²SCAN of a compound with moments on an open d shell can be several times too narrow."]}, "run_times": {"this_property": ["HSE06 single point with band energies (18 atoms, 3×3×3 k-mesh, bands at 9 k-points, spin-polarised): 49 s on 16 vCPUs (Intel Xeon).", "r²SCAN single point with independent-particle optics (18 atoms, 135 k-points, 155 bands, k·p interpolation between the k-points, spin-polarised): 1.9 min on 16 vCPUs (Intel Xeon).", "r²SCAN single point with independent-particle optics (18 atoms, 135 k-points, 1 k-point for the optics, 45 empty bands, spin-polarised): 33 s on 16 vCPUs (Intel Xeon).", "Together these used 53 vCPU-minutes."]}}